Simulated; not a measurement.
{"formula": "Mg6Sn5Bi", "space_group": "Immm", "property": "plasma frequency and Fermi velocity", "method": {"name": "r²SCAN", "program": "The DFT code and BoltzTraP2 26.3.1", "known_error": "In our tests on 28 metals, its plasma frequencies missed the measured ones by 13% in the median and were mostly too high, most of all in the magnets Fe and FeSn, at 1.7 and 2.6 times the measured."}, "notes": ["BoltzTraP2 interpolated the bands from 6336 irreducible k-points. The sums over the Fermi surface are at 300 K, without spin–orbit coupling. The plasma frequency is Drude's, unscreened. All electrons are taken to have one mean free path λ, which isn't calculated. Correlations that make electrons heavier are left out.", "The remaining notes are on the crystal's structure and ground state.", "r²SCAN puts grey tin, the reference for Sn, about 0.1 eV per atom too far below white tin, the metal (against the real difference in Mehl et al., arXiv:2010.07168). So a metal's formation energy can be about 0.1 eV too high for each Sn atom, as our fit to measured intermetallics also finds, with a wide scatter. That changes its energy above the hull only where elemental Sn is a competing phase."], "values": {"plasma_frequency_eV": 8.42, "rms_fermi_velocity_1e5_m_per_s": 13.0, "resistivity_times_mean_free_path_1e-16_ohm_m2": 9.33, "lowest_plasma_frequency_eV": 6.72, "highest_plasma_frequency_eV": 9.41, "resistivity_times_mean_free_path_along_best_axis_1e-16_ohm_m2": 7.82, "resistivity_times_mean_free_path_along_worst_axis_1e-16_ohm_m2": 12.9}, "structure": {"cell": {"a": 4.641, "b": 8.497, "c": 14.62}, "sites": [["Mg", "4g", 0, 0.2452, 0], ["Mg", "8l", 0, 0.2504, 0.3321], ["Sn", "2b", 0, 0.5, 0.5], ["Sn", "4i", 0, 0, 0.1648], ["Sn", "4j", 0.5, 0, 0.3259], ["Bi", "2c", 0.5, 0.5, 0]], "relaxed_in": "r²SCAN", "starting_structure": "a calculated one from the Alexandria database"}, "ground_state": {"method": "r²SCAN", "program": "dft", "energy_above_hull_meV_per_atom": 142, "magnetic_order": "none"}, "notes_on_the_results": {"notes": ["The plasma frequency is 9.41 eV along c, 8.89 along a and 6.72 along b, with a root mean square of 8.42. On their own k-mesh, these sums have 0.39 states per eV and atom at the Fermi level.", "The resistivity times λ is 7.82 × 10⁻¹⁶ Ω m² along c, 8.63 along a and 12.9 along b, with a harmonic mean of 9.33."]}, "run_times": {"this_property": ["r²SCAN single point with band energies, 14 runs (12 atoms, 192 k-points): from 9 s (bands at 51 k-points) to 86 s (bands at 2,112 k-points) on 16 vCPUs (AMD EPYC), summing to 9.2 min.", "BoltzTraP2, band interpolation and Boltzmann transport, 5 runs (12 atoms): from 12 s (6 bands, 51 irreducible k-points) to 46 s (7 bands, 2,189 irreducible k-points) on 4 vCPUs (AMD EPYC), summing to 1.9 min.", "BoltzTraP2, band interpolation and Boltzmann transport (12 atoms, 7 bands, 6,336 irreducible k-points): 2.5 min on 32 vCPUs (AMD EPYC).", "Together these used 3.9 vCPU-hours."]}}